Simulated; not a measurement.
{"formula": "LiScNiSi", "space_group": "F-43m", "property": "spin–orbit splittings at the band edges", "method": {"name": "r²SCAN with spin–orbit coupling", "program": "dft", "known_error": "In our tests on 11 semiconductors with no atom heavier than tellurium, r²SCAN's split-off energies were typically 5% under the measured ones (in Carrier and Wei, arXiv:cond-mat/0403409), while its gaps are usually too narrow, and its spin splittings have had only one test against measurement (Sakano et al., arXiv:1205.3005)."}, "notes": ["The bands, and so the gap, were made self-consistent with spin–orbit coupling, with no atom moved.", "Coordinates of k are in the reciprocal axes of the conventional cell.", "The remaining notes are on the crystal's structure and ground state.", "In an intermetallic compound, boride, carbide or silicide of a transition metal, the gap in r²SCAN can be too wide as well as too narrow."], "values": {"r²SCAN_gap_without_the_coupling_eV": 0.81, "r²SCAN_gap_with_the_coupling_eV": 0.8, "valence_top_at": "near k = (0.26, 0.26, 0)", "conduction_bottom_at": "near k = (0.5, 0, 0)", "valence_spin_splitting_meV": 8, "conduction_spin_splitting_meV": 0}, "structure": {"cell": {"a": 5.938}, "sites": [["Li", "4a", 0, 0, 0], ["Sc", "4c", 0.25, 0.25, 0.25], ["Ni", "4b", 0.5, 0.5, 0.5], ["Si", "4d", 0.75, 0.75, 0.75]], "relaxed_in": "r²SCAN", "starting_structure": "a calculated one from the Open Quantum Materials Database"}, "ground_state": {"method": "r²SCAN", "program": "dft", "energy_above_hull_meV_per_atom": 26, "magnetic_order": "none"}, "notes_on_the_results": {"notes": ["Without the coupling, neither edge is a threefold level that lies clear of the other bands, so no split-off energy is given.", "Spins at the valence edge: the band's two branches lie 7.8 meV apart. The edge is a valley away from the k-points at which time reversal makes them meet, so it has no linear coefficient.", "Spins at the conduction edge: the band's two branches lie within 1 meV of each other. The edge is a valley away from the k-points at which time reversal makes them meet, so it has no linear coefficient."]}, "run_times": {"this_property": ["r²SCAN+SOC single point with band energies (4 atoms, 7×7×7 k-mesh, with a search for the band edges over many further k-points): 7 s on 4 vCPUs (Intel Xeon)."]}}